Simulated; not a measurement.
{"formula": "RbNaMgBr4", "space_group": "P2_1/m", "property": "orbital make-up of the electronic states", "method": {"name": "r²SCAN+rVV10, with Löwdin's projections of the states", "program": "our DFT code", "known_error": "In our tests on 61 crystals, our DFT code and VASP agreed within 0.05 eV on a centre and 1 point on a share nine times in ten, but another choice of orbitals often changes a share by 10 to 60% of itself, and typically moves a centre by 0.1 eV, or by 0.3 for an early metal's d and 0.7 for a metal's p."}, "notes": ["Our DFT code projects the states on free atoms' orbitals, made orthogonal by Löwdin's method, and our own script averages over energy, so counts and shares are approximate.", "A shell's centre is the mean energy of the middle 80% of its filled states, over all its element's atoms, and its marks are the means around their 10% and 90% points. Its count includes its share of the bonds, so a formally empty shell has one too.", "Energies are from the valence-band top, and states are counted down to −17 eV. A shell may have gaps between its marks, so its centre is a mean and needn't be a level. Weight in a distant band can pull a mark far out, and the centre too.", "The shares of the highest filled and the lowest empty state are means over any states that are degenerate with them. Those within 0.3 eV can differ, since a flatter band nearby can outweigh that state.", "These states are calculated without spin–orbit coupling, which would split Br 4p and Rb 4p.", "The remaining notes are on the crystal's structure and ground state.", "The gap of a halide in r²SCAN+rVV10 is typically 25 to 35% too narrow, by our tests."], "caution": "Some of these results are doubtful; see the notes after them.", "structure": {"cell": {"a": 7.08, "b": 7.379, "c": 9.056, "beta": 107.18}, "sites": [["Rb", "2e", 0.2358, 0.25, 0.0537], ["Na", "2e", 0.2201, 0.25, 0.5556], ["Mg", "2e", 0.7681, 0.25, 0.6713], ["Br", "2e", 0.5366, 0.25, 0.4093], ["Br", "2e", 0.586, 0.25, 0.866], ["Br", "4f", -0.0102, 0.4952, 0.2803]], "relaxed_in": "r²SCAN+rVV10", "starting_structure": "a calculated one from the Alexandria database"}, "values": {"filled_shells": {"Rb 4p": {"electrons_per_atom": 6.0, "centre_eV": -9.16, "lower_mark_eV": -9.2, "upper_mark_eV": -9.1}, "Br 4p": {"electrons_per_atom": 5.7, "centre_eV": -1.11, "lower_mark_eV": -2.2, "upper_mark_eV": -0.4}}, "shares_within_0.3_eV_of_the_valence_band_top_percent": {"Br 4p": 99, "the rest": 1}, "shares_within_0.3_eV_of_the_conduction_band_bottom_percent": {"Br 4p": 4, "the rest": 96}, "shares_of_the_highest_filled_state_percent": {"Br 4p": 99, "the rest": 1}, "shares_of_the_lowest_empty_state_percent": {"Br 4p": 2, "the rest": 98}}, "ground_state": {"method": "r²SCAN+rVV10", "program": "our DFT code", "energy_above_hull_meV_per_atom": 59, "magnetic_order": "none"}, "notes_on_the_results": {"notes": ["The highest energy at which Rb 4p holds most of the states is −9.09 eV, and the next band begins 6.10 eV above that.", "The rest of the states lies in shells that aren't named, such as most elements' outer s, or in no orbital, as between the atoms. At the conduction-band bottom it is so large that the named shells are a poor description. Most metals' empty p shells aren't projected on, so their neighbours' counts and shares take in part of that weight."]}, "run_times": {"this_property": ["Our DFT code, r²SCAN+rVV10 single point with density of states (14 atoms, 48 k-points, 448-point k-mesh for the density of states): 58 s on 16 vCPUs (Intel Xeon)."]}}